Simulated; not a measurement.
{"formula": "Ba2ErCu4O8", "space_group": "Cmmm", "property": "band gap", "method": {"name": "HSE06, without phonons or spin–orbit coupling", "program": "our DFT code", "known_error": "In our tests HSE06 left no gap in two magnets that are measured to have one of about 1 eV or more."}, "notes": ["The calculation keeps the crystal's symmetry, so it could miss a gap that needs orbitals or charges to order, or atoms to pair.", "The remaining notes are on the crystal's structure and ground state.", "Er is calculated as trivalent, with its 4f electrons held in the core, so their moment and levels are left out. Its PAW file is pslibrary's, regenerated with an added f projector that was set by agreement with VASP.", "Without a U, r²SCAN can turn an insulating oxide or halide with moments into a metal.", "r²SCAN can give a metal moments that are too large, or that the real one lacks, and can choose the wrong order."], "caution": "Some of these results are doubtful; see the notes after them.", "values": {"band_gap_eV": 0.0, "sizes_of_the_largest_moments_within_atomic_spheres_μB": {"Cu": 0.68}}, "structure": {"cell": {"a": 3.845, "b": 27.068, "c": 3.841}, "sites": [["Ba", "4i", 0, 0.1348, 0], ["Er", "2a", 0, 0, 0], ["Cu", "4j", 0, 0.2873, 0.5], ["Cu", "4j", 0, 0.44, 0.5], ["O", "4i", 0, 0.4483, 0], ["O", "4j", 0, 0.0515, 0.5], ["O", "4j", 0, 0.2181, 0.5], ["O", "4j", 0, 0.3545, 0.5]], "relaxed_in": "r²SCAN", "starting_structure": "a calculated one from the Materials Project"}, "ground_state": {"method": "r²SCAN", "program": "our DFT code", "energy_above_hull_meV_per_atom": 0, "band_gap_eV": 0.0, "magnetic_order_without_4f_moments": "antiferromagnetic"}, "notes_on_the_results": {"notes": ["The bands touch, cross or nearly do, so any gap is under 0.05 eV.", "The band edges aren't followed once the gap has closed, so how far the bands overlap or have crossed is unknown.", "HSE06's run for the gap ends with other moments than the ground state's: the net moment per formula unit goes from 0.00 to 1.00 μB and the moment on one Cu goes from 0.02 to 0.50 μB."]}, "run_times": {"this_property": ["Our DFT code, HSE06 single point with band energies, 2 runs (30 atoms, 48 k-points, bands at 5 k-points, spin-polarised): 73 to 86 min each on 32 vCPUs (AMD EPYC).", "Our DFT code, PBEsol+U single point, 2 runs (30 atoms, 9 k-points, spin-polarised): 23 to 26 s each on 4 vCPUs (AMD EPYC).", "Our DFT code, PBEsol+U single point (30 atoms, 9 k-points, spin-polarised): 54 s on 16 vCPUs (AMD EPYC).", "Our DFT code, PBEsol+U search for the lowest filling of the orbitals (30 atoms, 9 k-points, spin-polarised, light settings): 21 s on 4 vCPUs (AMD EPYC).", "Together these used 85 vCPU-hours."]}}